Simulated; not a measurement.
{"formula": "BaSnO3", "space_group": "Pm-3m", "property": "relaxed structure and ground state", "method": {"name": "LDA", "program": "dft", "in_general": "The crystal is relaxed with density functional theory in a plane-wave PAW code, using LDA, the local density approximation, with spin. DFT starts from a learned potential's guess (PET-MAD or PET-OMat) where that lies near the starting structure, and from the starting structure too where the guess goes far. A few collinear magnetic orders are tried wherever a moment survives, and the relaxation keeps the starting symmetry unless such an order lowers it. All this is at 0 K, for perfectly ordered crystals, without zero-point energy, spin–orbit coupling, a Hubbard U or long-range dispersion forces.", "caveats": ["Its PAW files were made for PBE, and in tests two programs' LDA formation energies typically differed by 0.01 eV per atom, and by 0.02 in oxides."]}, "values": {"volume_Å3_per_atom": 13.61, "density_g_per_cm3": 7.42, "formation_energy_eV_per_atom": -2.563, "band_gap_eV": 1.14, "least_direct_gap_eV": 1.61, "magnetic_order": "none"}, "structure": {"cell": {"a": 4.083}, "sites": [["Ba", "1a", 0, 0, 0], ["Sn", "1b", 0.5, 0.5, 0.5], ["O", "3c", 0, 0.5, 0.5]], "relaxed_in": "LDA", "starting_structure": "a measured one from the Crystallography Open Database", "before_relaxation": {"space_group": "Pm-3m", "cell": {"a": 4.108}, "sites": [["Ba", "1a", 0, 0, 0], ["Sn", "1b", 0.5, 0.5, 0.5], ["O", "3c", 0, 0.5, 0.5]]}}, "measured": ["Measured at an unlisted temperature: a = 4.108 Å (Megaw, Proceedings of the Physical Society, London 58, 133, 1946; COD 1538370). Cells that old were often given in kX units, and so may be 0.2% too short. The relaxed volume is 1.8% smaller."], "notes_on_the_results": {"notes": ["Relaxed BaSnO₃: space group Pm-3m, 5 atoms in the primitive cell, 13.61 Å³ per atom, 7.42 g/cm³", "Neighbours: Ba has 12 O at 2.89 Å [BaO₁₂ cuboctahedron]. Sn has 6 O at 2.04 Å [SnO₆ octahedron]. O has 2 Sn at 2.04 Å (180° apart) and 4 Ba at 2.89 Å. The shortest Ba–Sn distance is 3.54 Å.", "Formation energy: −2.563 eV per atom, from bcc Ba (space group Im-3m), white Sn (space group I4_1/amd; LDA puts this form 18 meV per atom lower than grey Sn) and O₂ molecules.", "Magnetism: no moments survive from a start with parallel spins.", "Band gap (LDA): 1.14 eV, indirect, from R to Γ. The least direct gap is 1.61 eV, at Γ."]}, "run_times": {"this_calculation": ["LDA single point, 2 runs (5 atoms): 4 s (128 k-points, spin-polarised) and 6 s (9×9×9 k-mesh) on 4 vCPUs (Intel Xeon).", "LDA relaxation (5 atoms, 128 k-points, 4 steps): 6 s on 4 vCPUs (Intel Xeon).", "LDA single point with band energies, 2 runs (5 atoms, 128 k-points): 3 s (bands at 4 k-points) and 6 s (bands at 49 k-points) on 4 vCPUs (Intel Xeon).", "Together these used 1.7 vCPU-minutes."]}}